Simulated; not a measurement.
{"material": "amorphous SiO₂/largely crystalline HfO₂ with an oxide layer of 75% Te and 25% Zr", "family": "dipole layers between amorphous silica and largely crystalline hafnia", "design": {"dopant": "Te", "codopant": "Zr", "share": 25}, "added_cations_1e14_per_cm2": {"Te": 5.44, "Zr": 1.81}, "method": "Learned potentials made this structure. NEP89 quenched the two films, and PET-MAD relaxed them, and then, with every mass set to 25 u, melted the middle of the stack at 5000 K, held it at 3200 K for 4.5 ps, cooled it to 1400 K in 9 ps and then to 100 K, and relaxed it. r²SCAN at 500 eV (PAW, Γ point, dipole correction) then relaxed it for up to 12 steps, towards 0.12 eV/Å. Atoms tagged 0 stayed where the potentials put them, and those tagged 2 moved as one body. The undoped stacks' and crystalline oxides' values were calculated beforehand in the DFT code, with the same PAW files. A threshold shift is the vacuum step of a blank, which is the same stack with a layer of HfO₂, less this stack's.", "check_against_measurements": "This method missed its check: for six elements, differences between mean shifts were 0.32 V off, where 0.25 was allowed and predicting no change gives 0.44. That supports a large change's direction, and not its size. The other quantities are unchecked. No measured shift was compared for Te. No measured shift was compared for Zr.", "limits": "There is no silicon channel, gate metal or fixed charge, and the layer was put at the interface by hand. The potentials have no explicit long-range electrostatics. PET-MAD's energies favour large dipoles more than r²SCAN's do, so it probably exaggerates differences between layers. The slab's free faces can set its gap. The melt's height is fixed by an assumed volume for each oxide, which the added thickness mostly repeats.", "note": "This is one small glass. Its step scatters from glass to glass by 0.6 to 1.2 V, depending on the layer, so only the mean of many is a prediction. A state's shares are as the DFT code divides it among the atoms, and another division would give other shares.", "zero_of_the_shifts": "The blank only adds HfO₂ to HfO₂, which should shift nothing, yet its vacuum step lies 0.26 ± 0.05 V from that of the stack with no layer, for an unknown cause. So the zero of these shifts is unsure by about that much, and those from the blank were mostly more negative than the measured ones.", "threshold_shift_of_all_cells_V": {"mean": -0.697, "standard_error": 0.067, "cells": 126, "mean_from_the_stack_with_no_layer": -0.439}, "r2SCAN": {"vacuum_step_hafnia_less_silica_eV": -0.571, "slab_gap_eV": 3.06, "highest_filled_state_shares": {"O": 0.95, "Si": 0.0, "Hf": 0.04, "Zr": 0.0, "Te": 0.0}, "lowest_empty_state_shares": {"O": 0.42, "Si": 0.03, "Hf": 0.01, "Zr": 0.0, "Te": 0.54}, "threshold_shift_V": -1.074, "largest_force_left_eV_per_angstrom": 0.066, "dopants": {"Te": {"effective_coordination_number": 3.35, "oxygen_bond_angstrom": 1.906, "share_of_its_oxygens_on_Si": 0.29, "share_of_its_oxygens_on_Hf": 0.57}, "Zr": {"effective_coordination_number": 5.2, "oxygen_bond_angstrom": 2.069, "share_of_its_oxygens_on_Si": 0.0, "share_of_its_oxygens_on_Hf": 0.73}}, "Si_O_Si_bridges": 44, "oxygens_on_one_Si": 8, "O_O_bonds": 0}, "structure_from_the_learned_potentials": {"cell_angstrom": [10.5, 10.5, 30.0], "elements": "O O O O O O Si Si Si O O O Si O Si Si Si Si O O O O O Si O O O Si O O Si O O O Si O O O Si O O Si O O O O O Si Si O Si O O O O O Si O O Si O Si O Si Si Si O O Si O O O O Hf Hf O Hf Hf O O Hf O O O Hf O O O O O O O Hf O Hf O O O O O Hf Hf O O O Hf Hf Hf O Hf O Hf O O O Hf O Hf O O O O O Hf O O O O O Hf O O Hf O Hf O O O Hf O O Hf Hf O O Zr Te O Te O Te O O O O O O O Zr Te O O O Te O Te O O", "tags": "110011000000110100011000011101011011011011000001000010111000010101010111122221121222212121222121212221222112111121121212212111122212111111112212111111111111111111111111", "positions_angstrom": [[0.822, 5.587, 11.801], [2.93, 4.954, 10.172], [2.245, 6.961, 6.034], [9.739, 0.756, 5.248], [0.128, 1.255, 10.845], [7.348, 10.169, 10.003], [4.377, 3.445, 6.816], [8.325, 4.834, 6.596], [2.793, 5.748, 6.963], [3.972, 4.904, 6.184], [1.731, 2.239, 8.886], [9.006, 8.667, 5.576], [3.994, 0.507, 11.618], [3.918, 10.152, 12.969], [6.05, 4.673, 8.824], [7.584, 9.865, 11.572], [5.438, 9.182, 6.652], [8.047, 7.608, 6.373], [8.058, 1.578, 7.019], [2.626, 0.827, 10.855], [3.718, 7.242, 11.013], [2.16, 9.079, 7.785], [0.265, 2.458, 6.824], [9.608, 6.411, 8.607], [4.755, 3.789, 8.376], [6.921, 3.933, 10.019], [3.246, 5.223, 12.693], [0.109, 10.19, 11.253], [3.973, 8.956, 5.977], [8.985, 4.269, 11.739], [6.451, 1.424, 6.896], [9.168, 9.765, 11.819], [4.793, 1.897, 11.936], [10.213, 9.863, 7.455], [9.724, 5.722, 11.652], [1.72, 3.175, 11.511], [1.187, 9.284, 5.377], [5.462, 5.993, 9.531], [6.049, 1.767, 12.964], [9.506, 5.06, 7.709], [9.361, 6.238, 10.166], [2.175, 4.705, 11.575], [5.422, 9.258, 8.295], [1.712, 4.614, 7.434], [3.032, 2.526, 6.702], [6.487, 8.022, 6.246], [5.645, 2.652, 6.184], [3.866, 6.217, 9.753], [9.346, 2.083, 6.158], [3.34, 6.514, 8.275], [2.411, 8.58, 6.249], [6.914, 4.845, 7.443], [6.694, 5.594, 12.012], [8.411, 7.38, 7.982], [0.546, 9.354, 9.954], [6.98, 0.48, 12.56], [1.556, 1.952, 10.471], [0.404, 7.352, 8.378], [8.251, 6.157, 5.659], [1.647, 2.975, 7.457], [6.047, 0.08, 6.093], [3.693, 6.809, 12.599], [5.942, 1.275, 8.429], [7.375, 4.165, 11.56], [10.173, 9.781, 5.834], [5.89, 10.402, 9.308], [8.738, 3.546, 5.674], [4.866, 10.242, 10.514], [0.667, 8.96, 8.399], [6.941, 3.085, 12.673], [1.098, 9.86, 12.531], [5.526, 1.581, 14.47], [1.681, 4.446, 20.935], [2.084, 4.455, 23.22], [9.081, 4.449, 23.226], [0.332, 0.314, 22.928], [0.337, 7.038, 24.321], [7.238, 0.075, 20.193], [5.698, 9.48, 21.073], [7.335, 5.564, 22.941], [0.418, 2.669, 20.721], [7.335, 0.315, 22.935], [5.586, 5.895, 24.752], [0.316, 3.035, 22.737], [3.833, 1.786, 24.321], [2.5, 1.758, 14.332], [2.082, 0.646, 24.738], [8.914, 5.18, 17.033], [5.581, 3.083, 24.706], [2.018, 8.246, 20.687], [2.092, 8.338, 24.684], [3.851, 8.288, 22.733], [0.328, 1.787, 24.32], [3.893, 6.523, 20.61], [3.842, 7.041, 24.321], [5.591, 7.474, 19.017], [9.088, 8.336, 24.698], [5.962, 10.235, 18.429], [2.088, 5.899, 24.744], [2.076, 3.085, 24.687], [5.587, 9.7, 23.217], [0.063, 8.686, 20.29], [9.084, 0.64, 24.746], [3.837, 0.315, 22.926], [5.592, 8.337, 24.696], [7.342, 3.264, 20.609], [3.882, 0.384, 14.842], [5.587, 4.45, 23.229], [0.572, 1.011, 16.966], [3.95, 1.762, 20.881], [2.073, 1.857, 21.357], [5.322, 5.536, 19.46], [5.579, 0.64, 24.744], [8.731, 1.671, 20.31], [0.632, 9.023, 18.457], [7.331, 1.787, 24.328], [3.396, 8.733, 18.216], [9.083, 9.7, 23.219], [0.643, 0.927, 19.508], [9.09, 5.893, 24.75], [3.841, 3.036, 22.74], [2.889, 3.856, 16.612], [3.839, 5.562, 22.936], [2.06, 10.408, 18.273], [7.422, 5.11, 19.484], [5.579, 4.288, 21.073], [6.032, 1.562, 20.925], [9.075, 3.084, 24.704], [7.329, 3.033, 22.743], [2.085, 9.704, 23.213], [8.903, 9.579, 21.013], [0.334, 5.561, 22.935], [4.122, 8.54, 20.241], [3.338, 5.793, 18.45], [1.948, 6.157, 20.003], [9.211, 4.15, 21.056], [6.92, 2.452, 18.674], [4.105, 2.775, 19.144], [1.739, 2.331, 15.959], [4.037, 6.58, 16.074], [0.331, 8.286, 22.735], [7.34, 7.04, 24.328], [9.575, 1.482, 18.235], [7.341, 8.285, 22.738], [0.28, 3.703, 15.408], [4.921, 7.987, 17.119], [1.114, 8.657, 14.01], [5.529, 4.578, 17.641], [5.314, 2.725, 17.671], [5.136, 9.648, 15.925], [8.931, 3.94, 15.641], [9.099, 6.713, 12.767], [2.21, 9.517, 15.197], [3.137, 0.995, 16.824], [8.638, 2.329, 16.545], [7.076, 8.214, 16.788], [0.942, 5.667, 18.27], [5.063, 7.133, 13.356], [9.415, 5.21, 19.057], [7.035, 10.085, 16.846], [3.362, 0.056, 19.95], [10.248, 6.758, 20.149], [10.238, 3.353, 18.822], [2.396, 5.683, 16.77], [8.43, 10.312, 18.342], [7.047, 7.017, 13.214], [2.426, 7.53, 13.322], [6.953, 8.393, 11.921]]}, "structure_after_r2SCAN": {"cell_angstrom": [10.5, 10.5, 30.0], "elements": "O O O O O O Si Si Si O O O Si O Si Si Si Si O O O O O Si O O O Si O O Si O O O Si O O O Si O O Si O O O O O Si Si O Si O O O O O Si O O Si O Si O Si Si Si O O Si O O O O Hf Hf O Hf Hf O O Hf O O O Hf O O O O O O O Hf O Hf O O O O O Hf Hf O O O Hf Hf Hf O Hf O Hf O O O Hf O Hf O O O O O Hf O O O O O Hf O O Hf O Hf O O O Hf O O Hf Hf O O Zr Te O Te O Te O O O O O O O Zr Te O O O Te O Te O O", "tags": "110011000000110100011000011101011011011011000001000010111000010101010111122221121222212121222121212221222112111121121212212111122212111111112212111111111111111111111111", "positions_angstrom": [[0.844, 5.67, 11.757], [2.973, 4.961, 10.186], [2.245, 6.961, 6.034], [9.739, 0.756, 5.248], [0.118, 1.285, 10.83], [7.328, 10.202, 10.012], [4.377, 3.445, 6.816], [8.325, 4.834, 6.596], [2.793, 5.748, 6.963], [3.972, 4.904, 6.184], [1.731, 2.239, 8.886], [9.006, 8.667, 5.576], [4.005, 0.563, 11.59], [3.893, 10.287, 12.977], [6.05, 4.673, 8.824], [7.574, 9.864, 11.574], [5.438, 9.182, 6.652], [8.047, 7.608, 6.373], [8.058, 1.578, 7.019], [2.629, 0.889, 10.852], [3.728, 7.271, 10.991], [2.16, 9.079, 7.785], [0.265, 2.458, 6.824], [9.608, 6.411, 8.607], [4.755, 3.789, 8.376], [6.95, 3.946, 9.998], [3.223, 5.292, 12.707], [0.097, 10.221, 11.241], [3.973, 8.956, 5.977], [9.038, 4.295, 11.71], [6.451, 1.424, 6.896], [9.161, 9.801, 11.814], [4.866, 1.932, 11.824], [10.213, 9.863, 7.455], [9.743, 5.761, 11.64], [1.68, 3.236, 11.491], [1.187, 9.284, 5.377], [5.476, 6.002, 9.52], [6.073, 1.794, 12.912], [9.506, 5.06, 7.709], [9.342, 6.265, 10.159], [2.178, 4.752, 11.574], [5.422, 9.258, 8.295], [1.712, 4.614, 7.434], [3.032, 2.526, 6.702], [6.487, 8.022, 6.246], [5.645, 2.652, 6.184], [3.884, 6.233, 9.75], [9.346, 2.083, 6.158], [3.34, 6.514, 8.275], [2.411, 8.58, 6.249], [6.914, 4.845, 7.443], [6.73, 5.577, 12.024], [8.411, 7.38, 7.982], [0.539, 9.374, 9.947], [6.941, 0.433, 12.597], [1.544, 1.993, 10.476], [0.404, 7.352, 8.378], [8.251, 6.157, 5.659], [1.647, 2.975, 7.457], [6.047, 0.08, 6.093], [3.71, 6.864, 12.585], [5.942, 1.275, 8.429], [7.429, 4.171, 11.535], [10.173, 9.781, 5.834], [5.873, 10.406, 9.312], [8.738, 3.546, 5.674], [4.832, 10.226, 10.5], [0.667, 8.96, 8.399], [7.043, 3.048, 12.611], [1.092, 9.902, 12.51], [5.482, 1.748, 14.397], [1.708, 4.859, 20.847], [2.107, 4.877, 23.156], [9.104, 4.871, 23.162], [0.356, 0.736, 22.865], [0.361, 7.461, 24.258], [7.248, 0.476, 20.147], [5.705, 9.896, 21.016], [7.358, 5.986, 22.878], [0.471, 3.115, 20.654], [7.358, 0.737, 22.871], [5.61, 6.317, 24.689], [0.34, 3.458, 22.674], [3.857, 2.208, 24.257], [2.441, 2.008, 14.263], [2.106, 1.068, 24.674], [8.934, 5.578, 16.924], [5.604, 3.505, 24.642], [2.033, 8.603, 20.638], [2.116, 8.761, 24.621], [3.874, 8.71, 22.669], [0.352, 2.209, 24.256], [3.898, 6.9, 20.536], [3.865, 7.463, 24.257], [5.593, 7.86, 18.978], [9.111, 8.758, 24.634], [5.933, 10.647, 18.401], [2.111, 6.321, 24.68], [2.099, 3.508, 24.624], [5.611, 10.123, 23.153], [0.062, 9.019, 20.324], [9.107, 1.063, 24.682], [3.86, 0.737, 22.863], [5.615, 8.759, 24.632], [7.361, 3.666, 20.554], [3.806, 0.63, 14.808], [5.61, 4.872, 23.165], [0.532, 1.357, 16.879], [3.963, 2.126, 20.858], [2.092, 2.27, 21.333], [5.334, 5.915, 19.4], [5.602, 1.062, 24.68], [8.726, 2.068, 20.235], [0.593, 9.445, 18.499], [7.355, 2.209, 24.264], [3.372, 9.098, 18.177], [9.106, 10.122, 23.155], [0.696, 1.437, 19.405], [9.114, 6.315, 24.686], [3.865, 3.458, 22.676], [2.856, 4.202, 16.542], [3.862, 5.985, 22.872], [2.039, 10.787, 18.25], [7.427, 5.496, 19.39], [5.597, 4.698, 21.005], [6.046, 1.974, 20.886], [9.098, 3.506, 24.64], [7.353, 3.456, 22.679], [2.109, 10.127, 23.149], [8.918, 9.992, 20.959], [0.357, 5.984, 22.872], [4.132, 8.93, 20.198], [3.35, 6.213, 18.333], [1.974, 6.558, 19.903], [9.23, 4.562, 20.976], [6.894, 2.838, 18.63], [4.089, 3.132, 19.096], [1.712, 2.66, 15.884], [3.992, 6.942, 15.971], [0.355, 8.708, 22.672], [7.363, 7.463, 24.264], [9.571, 1.875, 18.18], [7.364, 8.707, 22.674], [0.262, 4.053, 15.334], [4.878, 8.302, 17.088], [1.156, 8.738, 13.999], [5.499, 4.928, 17.588], [5.3, 3.085, 17.636], [5.067, 9.974, 15.942], [8.926, 4.312, 15.569], [9.112, 6.736, 12.764], [2.176, 9.705, 15.16], [3.101, 1.333, 16.757], [8.617, 2.738, 16.506], [7.036, 8.583, 16.785], [0.954, 6.06, 18.175], [5.104, 7.15, 13.31], [9.421, 5.608, 18.97], [6.98, 10.446, 16.822], [3.336, 0.426, 19.924], [10.274, 7.112, 20.095], [10.21, 3.762, 18.733], [2.379, 6.028, 16.673], [8.401, 10.71, 18.271], [7.063, 7.028, 13.187], [2.507, 7.684, 13.302], [6.992, 8.364, 11.863]]}, "run_times": ["melt and quench of 2 cells with the learned potential PET-MAD, 64 runs (168 atoms): 2,189 to 7,628 s each on 4 vCPUs (AMD EPYC, Intel Xeon).", "r²SCAN relaxation, 128 runs (168 atoms): 124 to 956 s each on 16 vCPUs (AMD EPYC, Intel Xeon).", "HSE06 single point, 3 runs (168 atoms): 392 to 545 s each on 16 vCPUs (AMD EPYC)."]}